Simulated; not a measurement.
{"property": "adsorption energy beyond DFT", "adsorbate": "AlMe3", "adsorbate_name": "trimethylaluminium", "adsorbate_formula": "C3H9Al", "surface": "TiN(111), with a full layer of O in the places of the next N, and H on one O in three", "series": ["Adsorption of the methylaluminium chlorides on TiN(111), with a full layer of O in the places of the next N, and H on one O in three, changing the number of Cl", "Adsorption of compounds of Al on TiN(111), with a full layer of O in the places of the next N, and H on one O in three, changing the ligands", "Adsorption of the compounds MMe3 on TiN(111), with a full layer of O in the places of the next N, and H on one O in three, changing the central atom M", "Adsorption of AlMe3 on the metals, nitrides and oxides that meet in selective deposition, changing the surface", "Adsorption of AlMe3 on TiN(111), changing how the surface is ended"], "definition": "The energy of the slab with one adsorbate, less those of the relaxed clean slab and the free adsorbate, so that a negative one means binding. It has no zero-point, thermal or spin–orbit term.", "slab": "The slab was cut from the bulk crystal, with 7 atomic layers, of which 4 are Ti. The lowest 3 are held at the bulk's places. A held layer of O covers its back. Its cell has 48 Ti, 36 N, 24 O and 4 H, and one adsorbate on one side, which is 1.08 per nm².", "structures": "A value beyond DFT is from single points on r²SCAN+rVV10's lattice and structures, and not at its own minimum. The structure with the adsorbate is the lowest found in which it stays whole, from poses that learned potentials proposed. Its Al is bonded to 1 O of the surface.", "methods": {"RPA": "Exact exchange and the RPA's correlation on PBEsol's orbitals, with PAW, cutoffs of 570 eV for the orbitals and 200 eV for the response, and the DFT code's own corrections for that cutoff and for the mesh. It takes the whole slab, without spin, in a cell 26 Å high, with a shifted 2×2 mesh, and the free adsorbate in a box. The slab has Fermi–Dirac smearing of 0.1 eV.", "the functionals": "Plane-wave PAW DFT, with a dipole correction and Gaussian smearing of 0.2 eV, extrapolated to none. r²SCAN+rVV10 relaxed the slabs at a cutoff of 570 eV with a shifted 2×2 mesh, and their energies are single points with a shifted 3×3 mesh. rev-vdW-DF2 and vdW-DF2 each relaxed the lowest structure and its references again, with no search of its own (so a looser form may be lower in it) and with the slab scaled to its own lattice, at 510 eV (570 for vdW-DF2). The free adsorbate is in a box, at Γ with 0.01 eV of smearing, relaxed from a conformer that the learned potential OrbMol chose. The DFT code's cutoffs are the middle of a smooth edge, and its single points have its search for lower electronic states. The slab's runs have no spin."}, "known_errors": {"beyond DFT": "This sort of face and adsorbate is unchecked against measurements. In tests of convergence alone, a finer mesh or a higher response cutoff moved the RPA by 0.01 eV (1%) on average.", "the functionals": "This sort of face wasn't checked against measurements. On others r²SCAN+rVV10 mostly bound small adsorbates too strongly, with mean errors of 23% for atoms, radicals and CO on bare metals, 31% for other molecules there and 41% on bare conducting compounds. Against the RPA on its own structures, on Cu, Ru, Mo and TiN, r²SCAN+rVV10 bound molecules more strongly by 0.42 eV on average (44%, in 38 cases), and atoms and radicals by 0.45 eV (12%, in 17). rev-vdW-DF2 did so by 21% and 13%. In 70 random cases, two searches that were at least as thorough as this one differed by over 0.05 eV in five (by up to 1.2 eV, or about 50%), and in a sixth only one of them found a minimum with the molecule whole. So a lower structure is missed in a few per cent or more. In 25 cases, 1.3 to 2 times the area moved the energy by 0.02 eV on average (1%), and 0.19 at most. On ten metallic faces two more held layers moved CO's and O's energies by 0.06 eV on average (2%), and by 0.13 at most."}, "notes": ["The full, ordered layer is an idealised ending.", "The energies count from a single molecule, but its vapour can be largely dimers or larger clusters, from which it would bind less strongly."], "adsorption_energy_eV": {"RPA": -1.43, "r²SCAN+rVV10": -1.7, "rev-vdW-DF2": -1.46, "vdW-DF2": -1.22}, "agreement": "All the methods agree on the sign.", "structure": {"about": "In Å, from the slab's nearest atom, with z along the outward normal.", "cell_ang": [[10.347, 0.0, 0.0], [-5.174, 8.961, 0.0], [0.0, 0.0, 31.0]], "adsorbate": ["Al -2.47 -1.45 1.01", "C -0.98 -0.32 1.70", "H -1.16 -0.29 2.78", "H -0.98 0.74 1.40", "H 0.04 -0.72 1.61", "C -2.24 -3.31 1.69", "H -2.13 -3.17 2.78", "H -1.33 -3.84 1.39", "H -3.10 -3.98 1.61", "C -4.20 -0.72 1.70", "H -4.14 -0.89 2.78", "H -4.36 0.36 1.61", "H -5.12 -1.25 1.40"], "nearest_atoms_of_the_slab": ["H 0.00 0.00 0.00", "H -2.46 -4.33 0.00", "H -4.98 -0.04 0.00", "O -2.47 -1.45 -0.91", "O -2.48 -4.44 -0.97", "O -5.07 0.05 -0.97", "O 0.12 0.04 -0.97", "O 0.11 -2.94 -1.05", "O -2.48 1.53 -1.05", "O -5.06 -2.95 -1.05", "O 0.11 3.03 -1.05", "O 0.11 -5.93 -1.05", "Ti -1.57 -2.90 -2.08", "O -7.65 -1.45 -1.05", "Ti -4.18 -1.51 -2.09", "Ti -1.67 0.06 -2.08", "Ti -4.16 1.61 -2.05", "Ti -4.28 -4.44 -2.06", "Ti 1.02 -1.51 -2.06"]}, "run_times": ["the RPA on PBEsol's orbitals, in the DFT code, 2 runs (112 to 125 atoms): 184 to 210 s each on one H200.", "the RPA on PBEsol's orbitals, for the free adsorbate, in the DFT code (13 atoms): 27 s on one H100."]}